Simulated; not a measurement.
{"formula": "Zr3CrAl3Ge2", "space_group": "P-62m", "property": "magnetic ground state among collinear orders", "method": {"name": "r²SCAN", "program": "dft", "known_error": "On metals of V to Ni other than oxides and halides in our tests, it told rightly whether a magnet has a net moment or is an antiferromagnet in 82 of 96, made strong magnets' net moments 14% too large on average, and gave moments to 13 of 22 that have no magnetic order. Its competing phases and elements may have used any of our builds. Put on one zero, their energies agreed within 0.13 meV per atom in nine of ten, but about one magnetic run in fifty ended in another state."}, "notes": ["The moments are spins alone, and a site's is that within a sphere whose radius is about 0.4 of its atom's shortest bond.", "r²SCAN puts the magnetic metals Cr, Fe and Co too low in energy beside many of their compounds, so one that has been made can seem unstable, most of all where that element is among its competing phases.", "Plain r²SCAN's moments in the antiferromagnetic metals that we tested were about right where the measured ones are large, but 1 to 2 μB too high where those are about 2 μB or less. Plain r²SCAN also gives moments, small or large, to many metals that have no magnetic order."], "caution": "Some of these results are doubtful; see the notes after them.", "structure": {"cell": {"a": 6.684, "c": 4.059}, "sites": [["Zr", "3f", 0.4198, 0, 0], ["Cr", "1a", 0, 0, 0], ["Al", "3g", 0.764, 0, 0.5], ["Ge", "2d", "1/3", "2/3", 0.5]], "relaxed_in": "r²SCAN", "starting_structure": "a calculated one from the Alexandria database"}, "values": {"magnetic_order": "antiferromagnetic", "kind_of_order_is_decided_in_this_method": true, "net_moment_μB_per_formula_unit": 0.0, "site_moments_μB": {"Zr": [0.17, -0.17], "Cr": [2.44, -2.44]}, "list_of_orders": [{"order": "the ground state's order (spins opposed in all of the Cr–Cr pairs at 4.07 Å and none at 6.66 Å)", "energy_meV_per_magnetic_atom": -76}, {"order": "spins opposed in all of the Cr–Cr pairs at 4.07 Å and 2/3 at 6.66 Å", "energy_meV_per_magnetic_atom": -25}, {"order": "parallel spins", "energy_meV_per_magnetic_atom": 0}, {"order": "spins opposed in none of the Cr–Cr pairs at 4.07 Å and 2/3 at 6.66 Å", "energy_meV_per_magnetic_atom": 57}]}, "ground_state": {"method": "r²SCAN", "program": "dft", "energy_above_hull_meV_per_atom": 102}, "notes_on_the_results": {"notes": ["By their coarse meshes of k-points, the list's energies can be several meV off.", "Spins are opposed in all of the Cr–Cr pairs at 4.06 Å. The spins form alternating (001) layers, 4.1 Å apart.", "This is the lowest state found from nine collinear starts. The list's distances and energies, per Cr, are from rougher runs with fewer k-points, on the structure relaxed from parallel spins. With the two compared states relaxed and with the full k-points, this state lies 77 meV per Cr below parallel spins. The list leaves out the state without moments, which lies at +275."]}}